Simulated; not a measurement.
{"series": "Exchange of OEt in M(OEt)3 with NH3, in the gas", "what_changes": "the central atom, M", "about": "These values are gathered from the members' own records, and the series may have further members that aren't given here. A pair of members is compared in the methods that have both. The methods disagree on it if two put it in opposite orders, each by more than any stated margin, and it's otherwise too close to tell if one is within that margin. Signs are counted likewise. A percentage is null where the mean size is within the margin. Agreement between methods doesn't show that they're right.", "quantities": [{"quantity": "the reaction's enthalpy at 298 K, in kJ/mol", "methods_and_checks": ["Single points, in Gaussian bases, on PBE0-D3(BJ) structures, with shared vibrational and spin–orbit terms. CCSD(T) is in a triple-zeta basis, with MP2's correction to quadruple zeta. A member may never have been made. The check that follows covers only the members that are marked as within it. On 30 measured exchange enthalpies (nearly all the mean, per ligand, of replacing all of a centre's halides, methyls or hydrides with HF or water), ωB97M-V is off by a mean of 5 kJ/mol (11%), and passes the marks that were set beforehand."], "members": [{"member": "Sc(OEt)3", "ωB97M-V": 71.8, "PBE0-D3(BJ)": 72.2, "r²SCAN-D4": 75.3, "ωB97M(2)": 76.1, "CCSD(T)": 76.9}, {"member": "Y(OEt)3", "ωB97M-V": 79.0, "PBE0-D3(BJ)": 78.4, "r²SCAN-D4": 81.1, "ωB97M(2)": 81.2, "CCSD(T)": 80.6}, {"member": "La(OEt)3", "ωB97M-V": 86.4, "PBE0-D3(BJ)": 86.5, "r²SCAN-D4": 90.2, "ωB97M(2)": 88.5, "CCSD(T)": 86.7}, {"member": "B(OEt)3", "ωB97M-V": 37.8, "PBE0-D3(BJ)": 33.4, "r²SCAN-D4": 38.0, "ωB97M(2)": 38.1, "CCSD(T)": 40.7}, {"member": "Al(OEt)3", "ωB97M-V": 43.9, "PBE0-D3(BJ)": 42.1, "r²SCAN-D4": 45.6, "ωB97M(2)": 44.2, "CCSD(T)": 45.5}, {"member": "Ga(OEt)3", "ωB97M-V": 17.5, "PBE0-D3(BJ)": 16.2, "r²SCAN-D4": 21.7, "ωB97M(2)": 20.2, "CCSD(T)": 19.4}, {"member": "In(OEt)3", "ωB97M-V": 15.3, "PBE0-D3(BJ)": 14.8, "r²SCAN-D4": 21.9, "ωB97M(2)": 18.7, "CCSD(T)": 17.0}, {"member": "P(OEt)3", "ωB97M-V": 39.1, "PBE0-D3(BJ)": 35.1, "r²SCAN-D4": 40.5, "ωB97M(2)": 40.5, "CCSD(T)": 41.5}, {"member": "As(OEt)3", "ωB97M-V": 28.2, "PBE0-D3(BJ)": 25.1, "r²SCAN-D4": 31.5, "ωB97M(2)": 31.2, "CCSD(T)": 29.7}, {"member": "Sb(OEt)3", "ωB97M-V": 34.7, "PBE0-D3(BJ)": 31.3, "r²SCAN-D4": 36.0, "ωB97M(2)": 36.4, "CCSD(T)": 35.6}, {"member": "Bi(OEt)3", "ωB97M-V": 35.8, "PBE0-D3(BJ)": 32.5, "r²SCAN-D4": 37.6, "ωB97M(2)": 38.4, "CCSD(T)": 36.9}], "agreement": {"margin": 4.0, "all methods": {"on_each_member's_sign": {"agree": 11, "disagree": 0}, "on_each_pair's_order": {"agree": 46, "disagree": 0, "too_close_to_tell": 9}}, "PBE0-D3(BJ) against ωB97M-V": {"on_each_member's_sign": {"agree": 11, "disagree": 0}, "on_each_pair's_order": {"agree": 48, "disagree": 0, "too_close_to_tell": 7}, "mean_difference": -1.99, "mean_absolute_difference_as_percent_of_the_mean_size": 4.7, "mean_absolute_difference_in_changes_between_members_as_percent_of_their_mean_size": 7.5}, "r²SCAN-D4 against ωB97M-V": {"on_each_member's_sign": {"agree": 11, "disagree": 0}, "on_each_pair's_order": {"agree": 49, "disagree": 0, "too_close_to_tell": 6}, "mean_difference": 2.72, "mean_absolute_difference_as_percent_of_the_mean_size": 6.1, "mean_absolute_difference_in_changes_between_members_as_percent_of_their_mean_size": 7.4}, "ωB97M(2) against ωB97M-V": {"on_each_member's_sign": {"agree": 11, "disagree": 0}, "on_each_pair's_order": {"agree": 48, "disagree": 0, "too_close_to_tell": 7}, "mean_difference": 2.18, "mean_absolute_difference_as_percent_of_the_mean_size": 4.9, "mean_absolute_difference_in_changes_between_members_as_percent_of_their_mean_size": 5.3}, "CCSD(T) against ωB97M-V": {"on_each_member's_sign": {"agree": 11, "disagree": 0}, "on_each_pair's_order": {"agree": 47, "disagree": 0, "too_close_to_tell": 8}, "mean_difference": 1.91, "mean_absolute_difference_as_percent_of_the_mean_size": 4.3, "mean_absolute_difference_in_changes_between_members_as_percent_of_their_mean_size": 4.9}}}, {"quantity": "the saddle point's enthalpy over the separate reactants at 298 K, in kJ/mol", "methods_and_checks": ["Single points, in Gaussian bases, on PBE0-D3(BJ) structures, with shared vibrational and spin–orbit terms. CCSD(T) is in a triple-zeta basis, with MP2's correction to quadruple zeta. A member may never have been made. The check that follows covers only the members that are marked as within it. A check on 9 measured activation energies (of β-hydride elimination from alkyls of B, Al and Ga, and of the decay of SiH4, Si2H6 and GeH4) missed its marks, as only 5 gave a saddle in PBE0. With ωB97M-V added for such saddles, 9 of the same cases give one, and ωB97M-V is off by a mean of 10 kJ/mol (6.3%), and most on Si2H6, whose saddle lies under its products. Its changes between like molecules are 83% off, and too few are clear for a verdict. Any complex of the two reactants isn't calculated here. Where a Lewis acid meets a base such as NH3 or H2O, the barrier from their complex can be higher by 100 kJ/mol or more."], "members": [{"member": "Sc(OEt)3", "note": "The saddle lies below the separate reactants, which first bind to each other. In enthalpy the saddle lies below the separate products, so parting those takes more than this barrier.", "ωB97M-V": -26.3, "PBE0-D3(BJ)": -32.6, "r²SCAN-D4": -31.3, "ωB97M(2)": -26.5, "CCSD(T)": -33.3}, {"member": "Y(OEt)3", "note": "The saddle lies below the separate reactants, which first bind to each other. In enthalpy the saddle lies below the separate products, so parting those takes more than this barrier.", "ωB97M-V": -26.9, "PBE0-D3(BJ)": -32.7, "r²SCAN-D4": -32.3, "ωB97M(2)": -25.9, "CCSD(T)": -30.1}, {"member": "La(OEt)3", "note": "The saddle lies below the separate reactants, which first bind to each other. In enthalpy the saddle lies below the separate products, so parting those takes more than this barrier.", "ωB97M-V": -5.3, "PBE0-D3(BJ)": -8.4, "r²SCAN-D4": -3.9, "ωB97M(2)": -5.1, "CCSD(T)": -8.7}, {"member": "B(OEt)3", "ωB97M-V": 101.8, "PBE0-D3(BJ)": 92.4, "r²SCAN-D4": 93.0, "ωB97M(2)": 104.6, "CCSD(T)": 105.5}, {"member": "Al(OEt)3", "note": "The saddle lies below the separate reactants, which first bind to each other. In enthalpy the saddle lies below the separate products, so parting those takes more than this barrier.", "ωB97M-V": -35.2, "PBE0-D3(BJ)": -45.5, "r²SCAN-D4": -46.7, "ωB97M(2)": -32.2, "CCSD(T)": -33.4}, {"member": "Ga(OEt)3", "note": "The saddle lies below the separate reactants, which first bind to each other. In enthalpy the saddle lies below the separate products, so parting those takes more than this barrier.", "ωB97M-V": -23.8, "PBE0-D3(BJ)": -32.1, "r²SCAN-D4": -32.9, "ωB97M(2)": -20.3, "CCSD(T)": -22.7}, {"member": "In(OEt)3", "note": "The saddle lies below the separate reactants, which first bind to each other. In enthalpy the saddle lies below the separate products, so parting those takes more than this barrier.", "ωB97M-V": -41.7, "PBE0-D3(BJ)": -47.3, "r²SCAN-D4": -48.1, "ωB97M(2)": -37.9, "CCSD(T)": -39.2}, {"member": "P(OEt)3", "ωB97M-V": 205.9, "PBE0-D3(BJ)": 196.1, "r²SCAN-D4": 193.7, "ωB97M(2)": 209.5, "CCSD(T)": 211.4}, {"member": "As(OEt)3", "ωB97M-V": 92.1, "PBE0-D3(BJ)": 77.7, "r²SCAN-D4": 76.3, "ωB97M(2)": 95.7, "CCSD(T)": 96.4}, {"member": "Sb(OEt)3", "ωB97M-V": 73.8, "PBE0-D3(BJ)": 61.8, "r²SCAN-D4": 60.0, "ωB97M(2)": 76.8, "CCSD(T)": 75.4}, {"member": "Bi(OEt)3", "note": "In enthalpy the saddle lies below the separate products, so parting those takes more than this barrier.", "ωB97M-V": 34.7, "PBE0-D3(BJ)": 22.6, "r²SCAN-D4": 20.0, "ωB97M(2)": 37.9, "CCSD(T)": 36.8}], "agreement": {"margin": 4.0, "all methods": {"on_each_member's_sign": {"agree": 10, "disagree": 0, "too_close_to_tell": 1}, "on_each_pair's_order": {"agree": 49, "disagree": 0, "too_close_to_tell": 6}}, "PBE0-D3(BJ) against ωB97M-V": {"on_each_member's_sign": {"agree": 11, "disagree": 0}, "on_each_pair's_order": {"agree": 51, "disagree": 0, "too_close_to_tell": 4}, "mean_difference": -8.83, "mean_absolute_difference_as_percent_of_the_mean_size": 14.5, "mean_absolute_difference_in_changes_between_members_as_percent_of_their_mean_size": 4.6}, "r²SCAN-D4 against ωB97M-V": {"on_each_member's_sign": {"agree": 10, "disagree": 0, "too_close_to_tell": 1}, "on_each_pair's_order": {"agree": 51, "disagree": 0, "too_close_to_tell": 4}, "mean_difference": -9.21, "mean_absolute_difference_as_percent_of_the_mean_size": 15.6, "mean_absolute_difference_in_changes_between_members_as_percent_of_their_mean_size": 6.8}, "ωB97M(2) against ωB97M-V": {"on_each_member's_sign": {"agree": 11, "disagree": 0}, "on_each_pair's_order": {"agree": 52, "disagree": 0, "too_close_to_tell": 3}, "mean_difference": 2.5, "mean_absolute_difference_as_percent_of_the_mean_size": 4.2, "mean_absolute_difference_in_changes_between_members_as_percent_of_their_mean_size": 1.8}, "CCSD(T) against ωB97M-V": {"on_each_member's_sign": {"agree": 11, "disagree": 0}, "on_each_pair's_order": {"agree": 50, "disagree": 0, "too_close_to_tell": 5}, "mean_difference": 0.818, "mean_absolute_difference_as_percent_of_the_mean_size": 5.4, "mean_absolute_difference_in_changes_between_members_as_percent_of_their_mean_size": 4.9}}}]}